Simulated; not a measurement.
{"formula": "Ta2FeCo3", "space_group": "R-3m", "property": "magnetocrystalline anisotropy and orbital moments", "method": {"name": "r²SCAN with spin–orbit coupling, in the projected form, by second variation, summed by tetrahedra, without the spins' canting", "program": "dft", "known_error": "On 20 ferromagnetic metals in our tests, given their measured structures and orders, it had the measured easy direction for 16 and the anisotropy constant within a factor of two for 10, but another order can reverse its sign. r²SCAN has no unique form for spins that can tilt. On 60 random magnets with small cells, in the DFT code but with smearing, older PAW data and coarser k-meshes, the spin–orbit part in its multicollinear form, which we trust less, differed from the projected form's by a median of 21%, and had the other sign for 6."}, "notes": ["With so heavy an element, second variation can be a third off a self-consistent result.", "The anisotropy is for 0 K, and includes the dipolar energy. We haven't tested the orbital moments against measurements.", "The remaining notes are on the crystal's structure and ground state.", "r²SCAN puts the magnetic metals Cr, Fe and Co too low in energy beside many of their compounds, so one that has been made can seem unstable, most of all where that element is among its competing phases.", "r²SCAN can give a metal moments that are too large, or that the real one lacks, and can choose the wrong order."], "structure": {"cell": {"a": 4.849, "c": 11.543}, "sites": [["Ta", "6c", 0, 0, 0.3742], ["Fe", "3a", 0, 0, 0], ["Co", "9d", 0.5, 0, 0.5]], "relaxed_in": "r²SCAN", "starting_structure": "a calculated one from the Alexandria database"}, "values": {"anisotropy_constant_MJ_per_m3": -4.27, "anisotropy_energy_meV_per_magnetic_atom": -0.52, "easy_plane_at_right_angles_to": "c", "direction_is_clear_of_the_k_point_error": true, "field_that_turns_it_out_of_the_plane_T": 9.8, "spin_magnetisation_T": 1.1, "orbital_moments_μB": {"spins along c": {"Ta": -0.026, "Fe": 0.098, "Co": 0.109}, "spins along a": {"Ta": -0.028, "Fe": 0.048, "Co": 0.118}}}, "ground_state": {"method": "r²SCAN", "program": "dft", "energy_above_hull_meV_per_atom": 109, "magnetic_order": "ferromagnetic"}, "notes_on_the_results": {"notes": ["Spin–orbit coupling is added to the collinear state by second variation. In r²SCAN the spin moments within atomic spheres are Ta 0.18, Fe 2.59, Co 1.59 μB. The magnetic atoms are taken to be those of Fe and Co.", "The spins lie in the plane at right angles to c. Along c they cost 0.52 meV per magnetic atom more, so K = −4.27 MJ/m³, to within about 0.09 from the k-points and how they are summed.", "In meV per magnetic atom, the energy along a less that along c is made of −0.55 from spin–orbit coupling in second variation with smearing, +0.02 from removing the smearing and +0.01 from the dipolar fields between the atoms (without a sample's shape). Half the change in each element's spin–orbit energy is Ta −0.52, Fe −0.06, Co +0.01. That splits what two elements cause together equally between them, and would add up to the first part if second order were exact.", "Orbital moments are means over a site's atoms, projected on orthogonalised (Löwdin) atomic orbitals, in second variation, and positive where parallel to the atom's spin.", "As a magnet it has no easy axis, and so no magnetic hardness.", "The dipolar part is summed over the spin density of the run without spin–orbit coupling. It leaves out each atom's field on itself, taking an atom to be all the points that lie nearest to it.", "In its projected form, r²SCAN sees the spin density only along the direction that is being tested, so a tilt of the spins away from that direction has no exchange field. Symmetry lets the spins cant when they lie along some of these directions. The projected form leaves out the energy of that canting, which can exceed the whole anisotropy, and reverse its sign.", "The finest k-mesh has 4,096 points. The directions' energies are summed on it by tetrahedra, which have no smearing but converge more slowly with the k-mesh. The density, the spin and orbital moments and the elements' shares have a Gaussian smearing of 0.1 eV. The PAW data and the cutoff, of 561 eV, are the defaults of the DFT code."]}, "run_times": {"this_property": ["r²SCAN single point (6 atoms, 8×8×8 k-mesh, spin-polarised): 36 s on 4 vCPUs (Intel Xeon).", "NumPy and SciPy, dipolar sum over the spin density: 4 s on 4 vCPUs (Intel Xeon).", "r²SCAN single point with force-theorem magnetic anisotropy, continued from the converged state (6 atoms, 8×8×8 k-mesh, 16×16×16 k-mesh for the non-self-consistent bands, spin-polarised): 5.1 min on 4 vCPUs (Intel Xeon).", "Together these used 23 vCPU-minutes."]}}